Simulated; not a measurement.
{"formula": "Ba3Zn11", "space_group": "Immm", "property": "relaxed structure and formation energy", "method": {"name": "r²SCAN", "program": "dft", "known_error": "On alloys and other crystals with few anions or none in our tests, it missed measured formation enthalpies by 0.05 eV per atom and volumes by 1.5% on average. Its competing phases and elements may have used any of our builds. Put on one zero, their energies agreed within 0.13 meV per atom in nine of ten, but about one magnetic run in fifty ended in another state."}, "notes": ["A learned potential took the relaxation's first steps, and DFT finished it. No distortion of lower symmetry was looked for, except any that an order of spins or orbitals brings, so the crystal may be unstable against one.", "The hull is built from a list of measured and predicted phases of these elements, in the same method. Most of those were relaxed by a learned potential and then loosely by DFT, which in a few left the potential's cell as it was.", "The states at the Fermi level are averaged over about 0.1 eV.", "A label such as Ba1 counts that element's sites, in the structure's order.", "The formation energy is relative to bcc Ba and hcp Zn.", "Our list of phases has no other structure of this formula, so none was compared."], "structure": {"cell": {"a": 4.397, "b": 11.41, "c": 12.592}, "sites": [["Ba", "2a", 0, 0, 0], ["Ba", "4i", 0, 0, 0.2986], ["Zn", "2d", 0.5, 0, 0.5], ["Zn", "4h", 0, 0.2406, 0.5], ["Zn", "8l", 0, 0.2928, 0.1035], ["Zn", "8l", 0, 0.2997, 0.3082]], "relaxed_in": "r²SCAN", "before_relaxation": {"source": "a calculated one from the Alexandria database", "space_group": "Immm", "cell": {"a": 4.476, "b": 11.398, "c": 12.828}, "sites": [["Ba", "2a", 0, 0, 0], ["Ba", "4i", 0, 0, 0.3024], ["Zn", "2d", 0.5, 0, 0.5], ["Zn", "4h", 0, 0.2361, 0.5], ["Zn", "8l", 0, 0.2906, 0.1053], ["Zn", "8l", 0, 0.3095, 0.3108]]}}, "values": {"formation_energy_eV_per_atom": -0.189, "energy_above_hull_meV_per_atom": 62, "cohesive_energy_eV_per_atom": 1.78, "band_gap_eV": 0.0, "states_at_fermi_level_per_eV_per_atom": 0.49, "unenhanced_sommerfeld_coefficient_mJ_per_K2_per_mol_of_atoms": 1.16, "density_g_per_cm3": 5.95, "volume_Å3_per_atom": 22.56, "magnetic_order": "none", "dimensions_of_bonding": 3, "is_polar": false, "nearest_neighbours_Å": {"Zn–Zn": 2.51, "Ba–Zn": 3.36}, "neighbours": {"Ba1": "16 Zn (4 at 3.59, 4 at 3.69 and 8 at 3.99 Å) and 4 Ba (2 at 3.76 and 2 at 4.40 Å)", "Ba2": "14 Zn at 3.36 to 3.74 Å and 1 Ba at 3.76 Å", "Zn1": "4 Zn at 2.70 Å and 4 Ba at 3.36 Å", "Zn2": "6 Zn (2 at 2.51 and 4 at 2.58 Å) and 4 Ba (2 at 3.69 and 2 at 3.74 Å) [2 more Zn at 3.52 Å]", "Zn3": "7 Zn at 2.58 to 2.70 Å and 3 Ba (2 at 3.46 and 1 at 3.59 Å)", "Zn4": "6 Zn at 2.51 to 2.87 Å and 5 Ba (1 at 3.42, 2 at 3.44 and 2 at 3.99 Å)"}, "lowest_mixture_of_other_formulas": [{"formula": "BaZn5", "space_group": "Cmcm", "share_of_atoms": 0.796, "formation_energy_eV_per_atom": -0.26, "structure_is_from": "the Materials Project"}, {"formula": "Ba2Zn3", "space_group": "Immm", "share_of_atoms": 0.204, "formation_energy_eV_per_atom": -0.215, "structure_is_from": "Alexandria"}], "energy_above_that_mixture_meV_per_atom": 62}, "notes_on_the_results": {"notes": ["The relaxed crystal is itself among the listed phases, one from Alexandria.", "No lower state came from starting with parallel spins."]}, "run_times": {"relaxation_and_ground_state": ["The learned potential PET-MAD, first guess at the structure, which DFT may not use (14 atoms): 12 s on 4 vCPUs (AMD EPYC).", "r²SCAN single point, 2 runs (14 atoms): 12 s (135 k-points, light settings) and 29 s (45 k-points, spin-polarised) on 4 vCPUs (Intel Xeon).", "r²SCAN single point, 3 runs (14 atoms): from 13 s (135 k-points, spin-polarised, light settings) to 22 s (288 k-points) on 16 vCPUs (Intel Xeon), summing to 51 s.", "r²SCAN relaxation, 2 runs (14 atoms): 26 s (288 k-points, 5 steps) and 27 s (135 k-points, 6 steps) on 16 vCPUs (Intel Xeon).", "r²SCAN single point with band energies (14 atoms, 160 k-points, bands at 126 k-points): 32 s on 16 vCPUs (Intel Xeon).", "Together these used 40 vCPU-minutes."]}}